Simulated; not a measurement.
{"formula": "Ag4Ga", "space_group": "Fdd2", "property": "relaxed structure and formation energy", "method": {"name": "r²SCAN", "program": "dft", "known_error": "On alloys and other crystals with few anions or none in our tests, it missed measured formation enthalpies by 0.05 eV per atom and volumes by 1.5% on average. Its competing phases and elements may have used any of our builds. Put on one zero, their energies agreed within 0.13 meV per atom in nine of ten, but about one magnetic run in fifty ended in another state."}, "notes": ["A learned potential took the relaxation's first steps, and DFT finished it. No distortion of lower symmetry was looked for, except any that an order of spins or orbitals brings, so the crystal may be unstable against one.", "The hull is built from a list of measured and predicted phases of these elements, in the same method. Most of those were relaxed by a learned potential and then loosely by DFT, which in a few left the potential's cell as it was.", "In our tests the cohesive energies of 22 transition metals missed by 0.4 eV per atom on average, and a compound carries its elements' errors in proportion.", "The states at the Fermi level are averaged over about 0.1 eV.", "A label such as Ag1 counts that element's sites, in the structure's order.", "The formation energy is relative to fcc Ag and α-Ga."], "values": {"formation_energy_eV_per_atom": 0.018, "energy_above_hull_meV_per_atom": 31, "cohesive_energy_eV_per_atom": 2.85, "band_gap_eV": 0.0, "states_at_fermi_level_per_eV_per_atom": 0.25, "unenhanced_sommerfeld_coefficient_mJ_per_K2_per_mol_of_atoms": 0.58, "density_g_per_cm3": 9.72, "volume_Å3_per_atom": 17.13, "magnetic_order": "none", "dimensions_of_bonding": 3, "is_polar": true, "nearest_neighbours_Å": {"Ag–Ga": 2.71}, "neighbours": {"Ag1": "3 Ga (1 at 2.71, 1 at 2.74 and 1 at 3.09 Å) and 8 Ag at 2.82 to 3.01 Å", "Ag2": "3 Ga (1 at 2.73, 1 at 3.04 and 1 at 3.13 Å) and 9 Ag at 2.82 to 2.95 Å", "Ga": "12 Ag at 2.71 to 3.13 Å [distorted anticuboctahedron]"}, "lowest_mixture_of_other_formulas": [{"formula": "Ag7Ga2", "space_group": "P-62m", "share_of_atoms": 0.9, "formation_energy_eV_per_atom": -0.014, "structure_is_by_analogy": true}, {"formula": "Ag", "share_of_atoms": 0.1}], "energy_above_that_mixture_meV_per_atom": 31}, "structure": {"cell": {"a": 9.867, "b": 13.567, "c": 5.118}, "sites": [["Ag", "16b", 0.0386, 0.1985, 0], ["Ag", "16b", 0.0468, 0.0999, 0.5137], ["Ga", "8a", 0, 0, 0.0584]], "relaxed_in": "r²SCAN", "before_relaxation": {"source": "a calculated one from the Alexandria database", "space_group": "Fdd2", "cell": {"a": 9.954, "b": 13.664, "c": 5.211}, "sites": [["Ag", "16b", 0.0392, 0.1983, 0], ["Ag", "16b", 0.048, 0.1005, 0.5148], ["Ga", "8a", 0, 0, 0.0625]]}}, "notes_on_the_results": {"notes": ["Another structure of this formula, one from Alexandria in space group I4/m, lies 10 meV per atom below the crystal. That structure has a formation energy of 0.008 eV per atom and 17.0 Å³ per atom, and is listed with 5 atoms in its primitive cell. On its own mesh of k-points, that structure's gap is zero in r²SCAN.", "No lower state came from starting with parallel spins."]}, "run_times": {"relaxation_and_ground_state": ["The learned potential PET-MAD, first guess at the structure, which DFT may not use (10 atoms): 17 s on 4 vCPUs (AMD EPYC).", "r²SCAN single point, 5 runs (10 atoms): from 12 s (75 k-points, spin-polarised) to 23 s (500 k-points) on 4 vCPUs (AMD EPYC), summing to 88 s.", "r²SCAN relaxation, 2 runs (10 atoms): 11 s (240 k-points, 6 steps) and 22 s (500 k-points, 7 steps) on 16 vCPUs (AMD EPYC).", "r²SCAN single point with band energies (10 atoms, 256 k-points, bands at 218 k-points): 21 s on 16 vCPUs (Intel Xeon).", "Together these used 21 vCPU-minutes."]}}